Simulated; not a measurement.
{"formula": "InAs", "space_group": "F-43m", "property": "relaxed structure and ground state", "method": {"name": "PBE0", "program": "dft", "in_general": "The crystal is relaxed with density functional theory in a plane-wave PAW code, using PBE0, a hybrid functional with a quarter of exact exchange, with spin. DFT starts from a learned potential's guess (PET-MAD or PET-OMat) where that lies near the starting structure, and from the starting structure too where the guess goes far. A few collinear magnetic orders are tried wherever a moment survives, and the relaxation keeps the starting symmetry unless such an order lowers it. All this is at 0 K, for perfectly ordered crystals, without zero-point energy, spin–orbit coupling, a Hubbard U or long-range dispersion forces. Here r²SCAN relaxes each crystal first and searches its magnetic orders. PBE0 then relaxes it again on a coarser k-mesh, and its energy is corrected to the usual mesh by the change that r²SCAN shows between the two. In HSE06, where we tested it, that leaves an error of about 2 meV per atom in an insulator, and up to 20 in a metal. Where both functionals give a crystal no moments and a gap of over 0.15 eV, and r²SCAN shows that the coarser mesh displaces its structure, that is corrected in the same way.", "caveats": ["PBE0 is meant for wide gaps. In our tests, those that it put under 5 eV were 0.5 eV too wide on average, though ZnO's and AgCl's were a little too narrow."]}, "values": {"volume_Å3_per_atom": 28.39, "density_g_per_cm3": 5.55, "formation_energy_eV_per_atom": -0.366, "band_gap_eV": 0.9, "least_direct_gap_eV": 0.9, "magnetic_order": "none"}, "structure": {"cell": {"a": 6.101}, "sites": [["In", "4a", 0, 0, 0], ["As", "4c", 0.25, 0.25, 0.25]], "relaxed_in": "PBE0", "starting_structure": "a measured one from the Crystallography Open Database", "before_relaxation": {"space_group": "F-43m", "cell": {"a": 6.048}, "sites": [["In", "4a", 0, 0, 0], ["As", "4c", 0.25, 0.25, 0.25]]}}, "measured": ["Measured at an unlisted temperature: a = 6.048 Å (Iandelli, Gazzetta Chimica Italiana 71, 58, 1941; COD 1537448). Cells that old were often given in kX units, and so may be 0.2% too short. The relaxed volume is 2.6% larger."], "notes_on_the_results": {"notes": ["Relaxed InAs: space group F-43m, 2 atoms in the primitive cell, 28.39 Å³ per atom, 5.55 g/cm³", "Neighbours: In has 4 As at 2.64 Å [InAs₄ tetrahedron]. As has 4 In at 2.64 Å.", "Formation energy: −0.366 eV per atom, from tetragonal In (space group I4/mmm) and grey As (space group R-3m).", "Magnetism: no moments.", "r²SCAN had relaxed the crystal to 28.50 Å³ per atom.", "Band gap (PBE0): 0.90 eV, direct, at Γ. On this structure r²SCAN's gap is 0.10 eV, and direct. PBE0 is meant for wide gaps. In our tests, those that it put under 5 eV were 0.5 eV too wide on average, though ZnO's and AgCl's were a little too narrow."]}, "run_times": {"this_calculation": ["The learned potential PET-MAD, first guess at the structure, which DFT may not use (2 atoms): 10 s on 4 vCPUs (AMD EPYC).", "r²SCAN single point, 5 runs (2 atoms): from 2 s (1,024 k-points, light settings) to 13 s (16×16×16 k-mesh) on 4 vCPUs (Intel Xeon), summing to 32 s.", "r²SCAN relaxation, 2 runs (2 atoms): 20 s (12×12×12 k-mesh, 4 steps) and 32 s (16×16×16 k-mesh, 2 steps) on 4 vCPUs (Intel Xeon).", "PBE0 relaxation (2 atoms, 9×9×9 k-mesh, 4 steps): 82 s on 16 vCPUs (Intel Xeon).", "r²SCAN single point with band energies, 3 runs (2 atoms, 7×7×7 k-mesh): from 2 s (bands at 8 k-points) to 3 s (bands at 83 k-points) on 4 vCPUs (Intel Xeon), summing to 7 s.", "PBE0 single point (2 atoms, 7×7×7 k-mesh): 19 s on 16 vCPUs (Intel Xeon).", "PBE0 single point with band energies, 2 runs (2 atoms, 7×7×7 k-mesh): 11 s (bands at 1 k-point) and 14 s (bands at 2 k-points) on 16 vCPUs (Intel Xeon).", "Together these used 40 vCPU-minutes."]}}